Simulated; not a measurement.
{"material": "amorphous SiO₂/largely crystalline HfO₂ with an oxide layer of 75% Eu and 25% U", "family": "dipole layers between amorphous silica and largely crystalline hafnia", "design": {"dopant": "Eu", "codopant": "U", "share": 25}, "added_cations_1e14_per_cm2": {"Eu": 5.44, "U": 1.81}, "method": "Learned potentials made this structure. NEP89 quenched the two films, and PET-MAD relaxed them, and then, with every mass set to 25 u, melted the middle of the stack at 5000 K, held it at 3200 K for 4.5 ps, cooled it to 1400 K in 9 ps and then to 100 K, and relaxed it. r²SCAN in VASP at 420 eV (PAW, Γ point, dipole correction) then relaxed it for up to 12 steps, towards 0.12 eV/Å. Atoms tagged 0 stayed where the potentials put them, and those tagged 2 moved as one body. A threshold shift is the vacuum step of a blank, which is the same stack with a layer of HfO₂, less this stack's. The learned potential is poor for open 4f shells, so it melted Y in place of Eu, and only the DFT relaxation tells the two apart. There Eu is trivalent, with its 4f electrons held in the core, so their levels are left out of the gap. Our DFT code has no PAW file of Eu, Gd or Yb with 4f in the core, so VASP calculated these cells. The undoped ones are our DFT code's.", "check_against_measurements": "This method missed its check: for six elements, differences between mean shifts were 0.32 V off, where 0.25 was allowed and predicting no change gives 0.44. That supports a large change's direction, and not its size. The other quantities are unchecked. No measured shift was compared for Eu. No measured shift was compared for U.", "limits": "There is no silicon channel, gate metal or fixed charge, and the layer was put at the interface by hand. The potentials have no explicit long-range electrostatics. PET-MAD's energies favour large dipoles more than r²SCAN's do, so it probably exaggerates differences between layers. The slab's free faces can set its gap. The melt's height is fixed by an assumed volume for each oxide, which the added thickness mostly repeats.", "note": "This is one small glass. Its step scatters from glass to glass by 0.6 to 1.2 V, depending on the layer, so only the mean of many is a prediction. A state's shares are of its weight inside VASP's PAW spheres, and another division would give other shares.", "zero_of_the_shifts": "The blank only adds HfO₂ to HfO₂, which should shift nothing, yet its vacuum step lies 0.26 ± 0.05 V from that of the stack with no layer, for an unknown cause. So the zero of these shifts is unsure by about that much, and those from the blank were mostly more negative than the measured ones.", "threshold_shift_of_all_cells_V": {"mean": -0.337, "standard_error": 0.071, "cells": 123, "mean_from_the_stack_with_no_layer": -0.099}, "r2SCAN": {"vacuum_step_hafnia_less_silica_eV": -1.161, "slab_gap_eV": 0.932, "highest_filled_state_shares": {"O": 0.94, "Si": 0.0, "Hf": 0.06, "U": 0.0, "Eu": 0.0}, "lowest_empty_state_shares": {"O": 0.05, "Si": 0.0, "Hf": 0.01, "U": 0.94, "Eu": 0.0}, "threshold_shift_V": -0.115, "largest_force_left_eV_per_angstrom": 0.156, "dopants": {"Eu": {"effective_coordination_number": 5.36, "oxygen_bond_angstrom": 2.332, "share_of_its_oxygens_on_Si": 0.43, "share_of_its_oxygens_on_Hf": 0.57}, "U": {"effective_coordination_number": 4.64, "oxygen_bond_angstrom": 2.027, "share_of_its_oxygens_on_Si": 0.27, "share_of_its_oxygens_on_Hf": 0.55}}, "Si_O_Si_bridges": 41, "oxygens_on_one_Si": 14, "O_O_bonds": 0}, "structure_from_the_learned_potentials": {"cell_angstrom": [10.5, 10.5, 30.0], "elements": "O O O O O O Si O Si Si Si O O O O O Si Si Si O O O O O O Si Si Si O O O Si O O O O Si O O O O Si O O O O Si Si O O Si Si O O Si O O O O O Si Si Si Si O O O Si O O O Si O O Hf O O Hf Hf Hf O O O Hf O O O O Hf O O O Hf O O Hf O O O O Hf O Hf O O Hf O O O O O O Hf Hf Hf O Hf Hf O O O Hf Hf O Hf O O O Hf O Hf O O O O O O O O Hf Hf O O Hf O O O U O O Eu O Eu O O O Eu O O Eu Eu O O O U O Eu", "tags": "01000110010010111010110110011101111010000110111101110000110000011010101022221112112112212212212122211122122221112211111112221112121121212122221111111111111111111111111", "positions_angstrom": [[2.609, 7.785, 8.466], [8.536, 5.752, 12.077], [5.663, 5.964, 8.683], [4.306, 8.141, 6.518], [8.296, 1.01, 6.355], [8.978, 8.46, 11.491], [8.89, 4.137, 11.838], [8.242, 5.737, 7.678], [5.286, 4.387, 8.617], [2.066, 6.045, 11.215], [10.488, 8.053, 6.632], [6.395, 3.799, 7.608], [0.742, 1.73, 12.966], [2.153, 3.563, 5.898], [5.36, 3.724, 10.134], [1.293, 9.81, 9.62], [2.138, 5.293, 16.485], [8.825, 5.439, 6.192], [1.282, 8.216, 9.284], [3.838, 4.085, 7.955], [4.847, 0.7, 10.487], [4.554, 7.902, 13.878], [0.274, 1.742, 6.188], [7.559, 3.282, 11.474], [6.742, 7.652, 12.479], [6.728, 1.001, 6.685], [0.624, 3.317, 6.432], [5.909, 8.61, 13.511], [7.643, 6.894, 9.98], [9.718, 0.389, 10.856], [6.477, 1.127, 8.313], [5.911, 0.105, 9.437], [3.652, 6.134, 11.206], [7.196, 10.0, 10.234], [3.132, 0.662, 12.508], [6.797, 8.0, 7.702], [0.681, 3.594, 9.657], [1.538, 8.068, 6.114], [9.853, 0.628, 8.383], [2.889, 5.972, 6.443], [6.051, 10.086, 6.261], [1.744, 0.564, 13.37], [1.076, 2.013, 9.859], [4.785, 4.361, 5.538], [5.446, 2.127, 12.481], [3.433, 5.319, 15.468], [4.646, 0.743, 12.066], [0.293, 0.597, 9.696], [9.567, 6.902, 5.894], [9.816, 3.884, 10.532], [8.458, 10.019, 11.322], [7.986, 7.184, 11.514], [9.976, 4.324, 5.862], [4.895, 9.647, 8.583], [7.15, 6.618, 8.496], [6.222, 2.207, 5.701], [1.67, 4.681, 10.354], [1.209, 7.299, 10.604], [7.487, 4.775, 5.429], [0.604, 3.731, 7.987], [3.409, 4.463, 6.421], [5.507, 8.925, 7.264], [6.265, 3.812, 5.987], [5.967, 3.522, 11.644], [5.476, 10.096, 12.892], [0.049, 7.833, 8.284], [9.279, 3.775, 13.393], [2.859, 7.511, 6.883], [1.772, 6.174, 12.877], [9.984, 9.557, 6.283], [8.002, 0.112, 12.705], [9.77, 0.587, 6.776], [8.923, 3.63, 22.557], [1.93, 8.881, 22.564], [7.173, 10.295, 23.042], [3.673, 1.235, 24.571], [10.428, 5.437, 18.559], [6.675, 7.968, 16.684], [1.883, 5.325, 19.811], [5.425, 2.382, 24.145], [1.403, 3.866, 16.387], [2.394, 8.533, 15.236], [3.678, 8.926, 24.522], [10.474, 3.371, 17.851], [3.073, 9.517, 18.628], [1.926, 6.159, 22.754], [7.176, 6.486, 24.566], [5.681, 1.287, 19.412], [7.175, 5.045, 23.041], [1.926, 3.631, 22.56], [8.497, 6.618, 16.627], [5.428, 3.628, 22.558], [3.674, 10.294, 23.045], [7.058, 5.205, 20.803], [8.925, 8.879, 22.56], [5.079, 5.111, 16.737], [0.176, 6.486, 24.568], [5.424, 0.908, 22.756], [7.175, 1.236, 24.567], [5.239, 0.875, 15.724], [9.005, 9.169, 20.345], [8.168, 8.915, 17.756], [8.924, 2.383, 24.142], [3.676, 3.677, 24.516], [8.836, 7.208, 19.759], [1.927, 7.63, 24.146], [1.925, 0.909, 22.756], [0.174, 1.237, 24.569], [3.677, 6.484, 24.567], [3.569, 10.376, 20.879], [6.093, 3.577, 16.017], [9.751, 6.97, 14.158], [0.175, 10.296, 23.045], [3.675, 5.045, 23.04], [4.945, 9.629, 19.496], [2.054, 7.234, 20.163], [5.61, 2.048, 17.262], [1.952, 9.136, 20.307], [5.135, 3.913, 18.535], [0.221, 9.953, 20.993], [3.701, 4.892, 20.665], [5.426, 7.631, 24.142], [1.925, 2.382, 24.144], [0.174, 8.927, 24.52], [5.391, 5.855, 19.928], [3.686, 1.657, 17.76], [1.034, 6.475, 16.226], [8.925, 0.906, 22.754], [7.721, 1.539, 19.629], [5.423, 8.88, 22.557], [9.22, 0.173, 16.995], [5.137, 7.779, 20.122], [5.426, 6.157, 22.752], [0.245, 5.102, 21.006], [7.173, 8.928, 24.517], [7.304, 10.218, 20.753], [7.175, 3.679, 24.518], [1.093, 9.556, 13.153], [0.172, 3.678, 24.515], [0.175, 5.046, 23.042], [8.926, 7.631, 24.145], [8.926, 6.158, 22.754], [0.314, 8.738, 18.812], [8.997, 5.215, 20.193], [2.902, 5.534, 17.918], [6.213, 6.258, 15.506], [2.005, 0.803, 14.974], [9.95, 7.458, 17.616], [5.391, 9.238, 17.532], [5.947, 6.418, 18.04], [3.654, 2.544, 19.728], [8.821, 1.016, 15.271], [3.346, 10.366, 16.453], [7.529, 1.393, 17.641], [0.159, 1.526, 17.157], [5.746, 4.649, 12.748], [4.122, 5.944, 13.275], [9.298, 3.895, 16.255], [9.21, 0.37, 19.172], [8.21, 5.168, 14.877], [6.921, 0.964, 14.217], [8.831, 3.327, 19.348], [6.766, 9.002, 14.877], [1.637, 3.338, 19.216], [0.902, 7.855, 14.34], [10.239, 9.001, 16.159], [0.055, 2.437, 14.836]]}, "structure_after_r2SCAN": {"cell_angstrom": [10.5, 10.5, 30.0], "elements": "O O O O O O Si O Si Si Si O O O O O Si Si Si O O O O O O Si Si Si O O O Si O O O O Si O O O O Si O O O O Si Si O O Si Si O O Si O O O O O Si Si Si Si O O O Si O O O Si O O Hf O O Hf Hf Hf O O O Hf O O O O Hf O O O Hf O O Hf O O O O Hf O Hf O O Hf O O O O O O Hf Hf Hf O Hf Hf O O O Hf Hf O Hf O O O Hf O Hf O O O O O O O O Hf Hf O O Hf O O O U O O Eu O Eu O O O Eu O O Eu Eu O O O U O Eu", "tags": "01000110010010111010110110011101111010000110111101110000110000011010101022221112112112212212212122211122122221112211111112221112121121212122221111111111111111111111111", "positions_angstrom": [[2.609, 7.785, 8.466], [8.437, 5.642, 12.026], [5.663, 5.964, 8.683], [4.306, 8.141, 6.518], [8.296, 1.01, 6.355], [9.002, 8.366, 11.468], [8.764, 4.022, 11.732], [8.242, 5.737, 7.678], [5.286, 4.387, 8.617], [2.066, 6.03, 11.184], [10.488, 8.053, 6.632], [6.395, 3.799, 7.608], [0.894, 1.842, 12.698], [2.153, 3.563, 5.898], [5.267, 3.78, 10.13], [1.308, 9.809, 9.603], [2.141, 5.33, 16.224], [8.825, 5.439, 6.192], [1.284, 8.214, 9.279], [3.838, 4.085, 7.955], [4.944, 0.778, 10.45], [4.666, 8.29, 13.983], [0.274, 1.742, 6.188], [7.418, 3.151, 11.398], [6.697, 7.681, 12.452], [6.728, 1.001, 6.685], [0.624, 3.317, 6.432], [6.082, 8.842, 13.496], [7.621, 6.866, 9.984], [9.719, 0.344, 10.831], [6.477, 1.127, 8.313], [5.948, 0.083, 9.418], [3.649, 6.191, 11.146], [7.223, 9.929, 10.199], [3.135, 0.443, 12.33], [6.797, 8.0, 7.702], [0.659, 3.57, 9.64], [1.538, 8.068, 6.114], [9.853, 0.628, 8.383], [2.889, 5.972, 6.443], [6.051, 10.086, 6.261], [1.719, 0.548, 13.13], [1.083, 2.001, 9.835], [4.785, 4.361, 5.538], [5.186, 2.29, 12.445], [3.45, 5.345, 15.24], [4.637, 0.798, 12.005], [0.301, 0.587, 9.681], [9.567, 6.902, 5.894], [9.742, 3.811, 10.468], [8.488, 9.932, 11.282], [7.954, 7.131, 11.514], [9.976, 4.324, 5.862], [4.895, 9.647, 8.583], [7.15, 6.618, 8.496], [6.222, 2.207, 5.701], [1.618, 4.661, 10.375], [1.199, 7.294, 10.597], [7.487, 4.775, 5.429], [0.604, 3.731, 7.987], [3.409, 4.463, 6.421], [5.507, 8.925, 7.264], [6.265, 3.812, 5.987], [5.855, 3.59, 11.62], [5.621, 10.298, 12.828], [0.049, 7.833, 8.284], [9.064, 3.551, 13.272], [2.859, 7.511, 6.883], [1.757, 6.177, 12.833], [9.984, 9.557, 6.283], [8.047, -0.046, 12.698], [9.77, 0.587, 6.776], [8.927, 3.692, 22.181], [1.934, 8.943, 22.188], [7.178, 10.357, 22.666], [3.678, 1.297, 24.195], [10.4, 5.465, 18.255], [6.733, 7.994, 16.531], [1.893, 5.345, 19.534], [5.429, 2.444, 23.769], [1.384, 3.918, 16.149], [2.297, 8.458, 14.812], [3.683, 8.988, 24.146], [10.448, 3.384, 17.626], [3.135, 9.517, 18.305], [1.931, 6.221, 22.378], [7.18, 6.548, 24.19], [5.701, 1.352, 19.113], [7.179, 5.106, 22.665], [1.93, 3.693, 22.184], [8.478, 6.632, 16.487], [5.432, 3.69, 22.182], [3.679, 10.356, 22.669], [7.08, 5.282, 20.485], [8.929, 8.941, 22.184], [5.049, 5.166, 16.568], [0.181, 6.547, 24.192], [5.428, 0.969, 22.38], [7.18, 1.298, 24.191], [5.406, 0.97, 15.437], [8.996, 9.239, 19.993], [8.238, 8.945, 17.65], [8.928, 2.444, 23.766], [3.681, 3.739, 24.14], [8.957, 7.256, 19.481], [1.932, 7.692, 23.77], [1.93, 0.971, 22.38], [0.179, 1.299, 24.193], [3.681, 6.546, 24.191], [3.551, 10.491, 20.517], [6.152, 3.693, 15.793], [9.608, 6.916, 13.966], [0.18, 10.358, 22.669], [3.68, 5.106, 22.664], [4.991, 9.664, 19.274], [1.86, 7.282, 19.705], [5.644, 2.11, 17.005], [1.943, 9.174, 19.923], [5.138, 3.972, 18.297], [0.231, 9.99, 20.635], [3.681, 4.979, 20.404], [5.43, 7.693, 23.766], [1.93, 2.444, 23.768], [0.179, 8.989, 24.144], [5.372, 5.893, 19.695], [3.739, 1.672, 17.436], [1.033, 6.523, 15.984], [8.93, 0.968, 22.378], [7.72, 1.606, 19.347], [5.428, 8.941, 22.181], [9.245, 0.21, 16.779], [4.999, 7.798, 19.838], [5.43, 6.218, 22.376], [0.245, 5.115, 20.668], [7.177, 8.99, 24.141], [7.262, 10.233, 20.405], [7.18, 3.741, 24.142], [0.909, 9.623, 12.904], [0.177, 3.74, 24.139], [0.179, 5.108, 22.666], [8.93, 7.693, 23.769], [8.93, 6.22, 22.378], [0.326, 8.936, 18.413], [8.999, 5.253, 19.895], [2.914, 5.564, 17.656], [6.104, 6.364, 15.323], [1.982, 0.75, 14.738], [10.004, 7.483, 17.382], [5.504, 9.31, 17.348], [5.948, 6.464, 17.84], [3.613, 2.47, 19.511], [8.942, 1.057, 15.067], [3.5, 10.289, 16.104], [7.566, 1.443, 17.374], [0.186, 1.534, 16.971], [5.842, 4.745, 12.729], [4.281, 6.27, 13.233], [9.267, 3.886, 16.076], [9.222, 0.477, 18.931], [8.02, 5.106, 14.719], [7.108, 1.382, 13.937], [8.832, 3.366, 19.077], [7.007, 9.046, 14.832], [1.624, 3.393, 18.924], [0.726, 7.867, 14.022], [10.158, 8.943, 15.875], [0.177, 2.478, 14.653]]}, "run_times": ["melt and quench of 2 cells with the learned potential PET-MAD, 64 runs (167 atoms): 3,577 to 6,317 s each on 4 vCPUs (AMD EPYC, Intel Xeon).", "r²SCAN relaxation in VASP, 128 runs (167 atoms): 1,064 to 16,756 s each on 16 vCPUs (AMD EPYC, Intel Xeon).", "HSE06 single point in VASP, 4 runs (167 atoms): 1,799 to 2,546 s each on 16 vCPUs (AMD EPYC)."]}